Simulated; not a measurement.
{"formula": "PtVO4", "space_group": "I4_1md", "property": "magnetic ordering temperature, exchange couplings and magnons", "method": {"name": "r²SCAN fit to collinear orders' energies, with a classical Monte Carlo", "program": "The DFT code and UppASD 6.0.2", "known_error": "On insulators in our tests, it came within a quarter of the measured ordering temperature for 8 of 17, and was mostly too high."}, "notes": ["These values belong to the calculated collinear order, which may well not be the real one, and another order would have others.", "The couplings are from the energies of collinear orders, with the relaxed crystal held. 13 runs were made, in cells of up to 24 atoms. The k-meshes have 96 to 192 points.", "The model leaves out anisotropy, which can hold a collinear order against a small gain.", "The Curie–Weiss temperature is much rougher than an ordering temperature, and can have the wrong sign where couplings compete.", "A coupling's neighbours are the number of such pairs that an atom of its first site has, on average.", "With the same couplings, quantum spins S would have mean-field and Curie–Weiss temperatures (S + 1)/S times as large as these classical ones.", "The values leave out spin–orbit coupling.", "The remaining notes are on the crystal's structure and ground state.", "r²SCAN can choose the wrong magnetic order, or give one to a crystal that really has none."], "caution": "Some of these results are doubtful; see the notes after them.", "values": {"neel_temperature_K": null, "mean_field_temperature_K": null, "curie_weiss_temperature_K": -1.9, "model_keeps_the_order": false, "magnon_bandwidth_meV": null, "mean_spins_with_what_they_induce_μB": {"V": 1.0}, "chief_couplings": [{"pair": "V–V", "distance_Å": 3.53, "neighbours": 4, "spins": "25% opposed", "J_meV": 3.26}, {"pair": "V–V", "distance_Å": 5.44, "neighbours": 8, "spins": "half opposed", "J_meV": 0.05}, {"pair": "V–V", "distance_Å": 5.59, "neighbours": 4, "spins": "75% opposed", "J_meV": -0.32}, {"pair": "V–V", "distance_Å": 6.12, "neighbours": 2, "spins": "opposed", "J_meV": -2.34}, {"pair": "V–V", "distance_Å": 6.37, "neighbours": 2, "spins": "half opposed", "J_meV": -3.49}, {"pair": "V–V", "distance_Å": 6.37, "neighbours": 2, "spins": "half opposed", "J_meV": -0.51}]}, "structure": {"cell": {"a": 6.37, "c": 6.118}, "sites": [["Pt", "4a", 0, 0, 0], ["V", "4a", 0, 0, 0.4966], ["O", "8b", 0, 0.3026, 0.5043], ["O", "8b", 0, 0.3102, 0.9894]], "relaxed_in": "r²SCAN", "starting_structure": "a calculated one from the Open Quantum Materials Database"}, "ground_state": {"method": "r²SCAN", "program": "dft", "energy_above_hull_meV_per_atom": 36, "magnetic_order": "antiferromagnetic"}, "notes_on_the_results": {"notes": ["They are fitted to E = −Σ J e·e over pairs of unit vectors, so a positive J favours parallel spins. There are 6 couplings, out to 6.4 Å, which take in those of longer bonds. The fit misses the energies by 0.01 meV per spin, where those energies span 18 meV per spin.", "All of one atom's couplings add up to: V +11.8 meV. In such a sum each counts as positive where it favours this order. In the model, parallel spins lie 6.2 meV per spin above this order, with the structure held.", "Cooled in UppASD, the model ends in a spiral or canted state, 1.3 meV per spin below this order. That gain is 18.2% of the cooled state's energy. In that state the V–V pairs at 3.53 Å that are parallel in this order have a mean cosine of +0.35, and the V–V pairs at 6.37 Å that are parallel in this order have a mean cosine of −0.62.", "In a classical Monte Carlo (UppASD) the cooled state orders at 25 K, against 56 K in mean field. Since that state isn't the collinear order that was calculated, neither of its temperatures is given as a value.", "The remaining notes are on the crystal's structure and ground state.", "Without a U, the gap in r²SCAN of a compound with moments on an open d shell can be several times too narrow."]}, "run_times": {"this_property": ["r²SCAN single point, 11 runs (24 atoms, spin-polarised): from 12 s (5×5×5 k-mesh) to 27 s (96 k-points) on 16 vCPUs (AMD EPYC), summing to 3.8 min.", "r²SCAN single point, 2 runs (12 atoms, 192 k-points, spin-polarised): 13 to 17 s each on 4 vCPUs (AMD EPYC).", "UppASD, classical Heisenberg Monte Carlo temperature scan with the model's ground state (4 spins and 44 couplings per cell, supercells of some thousands of spins): 2.3 min on 16 vCPUs (Intel Xeon).", "Together these used 1.7 vCPU-hours."]}}